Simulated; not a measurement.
{"formula": "LaRh5As2", "space_group": "Immm", "property": "optical response and colour of a metal", "method": {"name": "r²SCAN", "program": "dft", "known_error": "In our tests on 21 metals, its reflectance near 633 nm missed the measured one by 4 percentage points in the median, but by 19 to 28 in copper, TiN and AuAl₂, and in an earlier test by 38 in VN."}, "notes": ["The spectrum is that of independent particles, without local fields or spin–orbit coupling. The free electrons' damping isn't calculated, but taken as 0.1 eV. The transitions between bands are smeared by 0.1 eV, and their lifetimes, which would smooth peaks and dips, are left out.", "A reflectance is a flat surface's at normal incidence, and the colour is that of its mirror reflection in daylight. They and ε are means over polarisations. The film is free-standing and has that mean ε, and the sunlight is AM1.5G. The sphere is far smaller than the wavelength, and a value for a range is a mean over photon energy.", "r²SCAN misplaces the f levels of La, so the transitions from or to them are unreliable.", "The lowest plasmon is taken as the first energy at which ε₁ rises through zero with an ε₂ under 2, or under 5 if that zero is sharp. The strongest peak of energy loss can lie far higher. Over 8 eV ε₁ often grazes zero, so the plasmon can be many eV wide, and another zero could have counted. Its energy hasn't been tested against measurement."], "structure": {"cell": {"a": 3.963, "b": 6.961, "c": 9.702}, "sites": [["La", "2a", 0, 0, 0], ["Rh", "2d", 0.5, 0, 0.5], ["Rh", "8l", 0, 0.1962, 0.354], ["As", "4j", 0.5, 0, 0.257]], "relaxed_in": "r²SCAN", "starting_structure": "a calculated one from the Alexandria database"}, "values": {"unscreened_plasma_energy_of_free_electrons_eV": 3.54, "least_unscreened_plasma_energy_over_polarisations_eV": 2.9, "polarisation_of_plasmon_and_onset": "along a", "lowest_plasmon_eV": 14.7, "interband_onset_eV": null, "reflectance_percent": {"450 nm": 54, "550 nm": 57, "633 nm": 57, "650 nm": 58}, "permittivity_at_633_nm": {"ε1": -1.3, "ε2": 24}, "interband_ε2": {"0.5 eV": 40, "0.75 eV": 38, "1 eV": 39, "1.25 eV": 40, "1.5 eV": 33, "2 eV": 23, "3 eV": 14, "5 eV": 7.6}, "plasmonic_quality_−ε1/ε2_at_633_nm": 0.05, "colour_CIELAB": {"L*": 80, "a*": -1, "b*": 2, "C*": 2}, "sunlight_absorbed_by_an_opaque_piece_percent": 41, "daylight_through_a_10_nm_film_percent": 20, "width_of_hyperbolic_range_eV": 0.0, "absorption_of_a_small_sphere_in_water_um2_per_um3": {"400 to 700 nm": 14, "700 to 1350 nm": 4.1}, "mean_interband_ε2_from_800_to_2500_nm": 38}, "ground_state": {"method": "r²SCAN", "program": "dft", "energy_above_hull_meV_per_atom": 11, "magnetic_order": "none"}, "notes_on_the_results": {"notes": ["The free electrons' plasma energy is 3.54 eV (4.1 along a, 2.9 along b and 3.5 along c). The plasmon is given for light polarised along a, where the crystal conducts best. That polarisation's ε₁ first rises through zero at 0.86 eV, but with an ε₂ of 26 that is too damped to count as a plasmon. The lowest zero that is sharp, or has little loss, is the plasmon at 14.70 eV.", "For light polarised along a, the ε₂ of the transitions between bands is already over 1 at 0.3 eV, the lowest energy that is looked at, so no onset is given. A clear window, in which it stays under 1 just above the plasmon, is looked for only where the plasmon lies under 5 eV.", "At 633 nm, by axis, ε is 0.26 + 20i along a, 1.3 + 27i along b and −5.4 + 25i along c. Depending on the polarisation, it reflects 53% along a, 58% along b and 61% along c, a contrast of 8 points.", "The absorption of a small sphere of it in water has no strong, clear peak between 0.5 and 5 eV, but rises to 62 μm² per μm³ by 5 eV. The sphere's plasmon needs ε₁ near −3.5 and a small ε₂.", "From 6.95 eV to 8 eV, the highest that is looked at, ε₁ is negative for one polarisation and positive for another, and that is the widest of several such stretches. But to count as hyperbolic it has to be larger in size than ε₂ in both, and no such range is 0.05 eV wide. Within that stretch it comes nearest at 7.56 eV, where ε is −0.70 + 5.3i along a, −1.4 + 4.7i along b and 0.55 + 4.8i along c."]}, "run_times": {"this_property": ["r²SCAN single point with independent-particle optics (8 atoms, 540 k-points, 78 empty bands, k·p interpolation between the k-points): 49 min on 4 vCPUs (AMD EPYC)."]}}